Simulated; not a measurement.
{"formula": "RbTlCaBr4", "space_group": "I4mm", "property": "relaxed structure and formation energy", "method": {"name": "r²SCAN+rVV10", "program": "our DFT code"}, "notes": ["A learned potential took the relaxation's first steps, and DFT finished it. No distortion of lower symmetry was looked for, except any that an order of spins or orbitals brings, so the crystal may be unstable against one.", "The values with spin–orbit coupling rest on a further run, with no atom moved. All the others leave it out. In our tests on six compounds, our DFT code and VASP differed by 0.01 eV per atom on average in the coupling's effect on the formation energy.", "The hull is built from a list of measured and predicted phases of these elements, in the same method. Most of those were relaxed by a learned potential and then loosely by DFT, which in a few left the potential's cell as it was.", "Without spin–orbit coupling, which lowers free atoms of Tl, Pb, Bi and Po, the cohesive energy is too high.", "A label such as Br1 counts that element's sites, in the structure's order.", "The formation energy is relative to bcc Rb, hcp Tl, fcc Ca and solid Br₂.", "Our list of phases has no other structure of this formula, so none was compared.", "Without spin–orbit coupling, the gap in r²SCAN+rVV10 of a halide of Tl or Pb is typically about 10% too narrow.", "With spin–orbit coupling a gap in r²SCAN+rVV10 is usually too narrow, so it needn't be nearer the real one than the gap without."], "values": {"formation_energy_eV_per_atom": -1.789, "energy_above_hull_meV_per_atom": 69, "cohesive_energy_eV_per_atom": 3.41, "band_gap_eV": 4.39, "gap_is_direct": false, "least_direct_gap_eV": 4.47, "density_g_per_cm3": 4.16, "volume_Å3_per_atom": 37.03, "magnetic_order": "none", "formation_energy_with_spin_orbit_eV_per_atom": -1.76, "band_gap_with_spin_orbit_eV": 3.9, "least_direct_gap_with_spin_orbit_eV": 3.97, "dimensions_of_bonding": 3, "is_polar": true, "nearest_neighbours_Å": {"Ca–Br": 2.78, "Tl–Br": 3.13, "Rb–Br": 3.27}, "neighbours": {"Rb": "9 Br (1 at 3.27, 4 at 3.61 and 4 at 3.97 Å)", "Tl": "5 Br (1 at 3.13 and 4 at 3.66 Å) [4 more Br at 3.95 Å]", "Ca": "6 Br (4 at 2.78, 1 at 2.82 and 1 at 2.89 Å) [CaBr₆ octahedron]", "Br1": "1 Ca at 2.89 Å, 1 Tl at 3.13 Å and 4 Rb at 3.97 Å", "Br2": "1 Ca at 2.82 Å and 1 Rb at 3.27 Å", "Br3": "2 Ca at 2.78 Å (180° apart), 2 Rb at 3.61 Å and 2 Tl at 3.66 Å"}, "lowest_mixture_of_other_formulas": [{"formula": "RbCaBr3", "space_group": "Cmcm", "share_of_atoms": 0.714, "formation_energy_eV_per_atom": -2.219, "structure_is_by_analogy": true}, {"formula": "TlBr", "space_group": "Pm-3m", "share_of_atoms": 0.286, "formation_energy_eV_per_atom": -0.954, "structure_is_from": "the Materials Project"}], "energy_above_that_mixture_meV_per_atom": 69}, "structure": {"cell": {"a": 5.556, "c": 16.797}, "sites": [["Rb", "2a", 0, 0, 0], ["Tl", "2a", 0, 0, 0.2792], ["Ca", "2a", 0, 0, 0.6376], ["Br", "2a", 0, 0, 0.4655], ["Br", "2a", 0, 0, 0.8055], ["Br", "4b", 0, 0.5, 0.1371]], "relaxed_in": "r²SCAN+rVV10", "before_relaxation": {"source": "a calculated one from the Alexandria database", "space_group": "I4mm", "cell": {"a": 5.685, "c": 17.093}, "sites": [["Rb", "2a", 0, 0, 0], ["Tl", "2a", 0, 0, 0.2833], ["Ca", "2a", 0, 0, 0.6392], ["Br", "2a", 0, 0, 0.468], ["Br", "2a", 0, 0, 0.8054], ["Br", "4b", 0, 0.5, 0.1374]]}}, "notes_on_the_results": {"notes": ["Through its 5 Br, Tl shares edges with 4 Ca, and corners with 4 Tl (Tl–Br–Tl 99°) and 1 Ca. Through its 6 Br, Ca shares edges with 4 Tl, and corners with 1 Tl and 4 Ca (Ca–Br–Ca 180°). That count leaves out Rb.", "No moments survive from a start with parallel spins.", "The band gap is indirect, from the zone-boundary point k = (0.5, 0.5, 0) to the zone-boundary point k = (0.5, 0, 0.5). The least direct gap lies at the zone-boundary point k = (0.5, 0, 0.5). Here k is in the reciprocal axes of the conventional cell."], "on_the_method": {"known_error": "On compounds with a large volume per atom in our tests, it missed measured formation enthalpies by 0.06 eV per atom and volumes by 1.7% on average. Its competing phases and elements may have used any of our builds. Put on one zero, their energies agreed within 0.13 meV per atom in nine of ten, but about one magnetic run in fifty ended in another state."}}, "run_times": {"relaxation_and_ground_state": ["The learned potential PET-MAD, first guess at the structure, which DFT may not use (7 atoms): 9 s on 4 vCPUs (AMD EPYC).", "Our DFT code, r²SCAN+rVV10 single point, 2 runs (7 atoms, 32 k-points): 7 s and 12 s (spin-polarised) on 4 vCPUs (Intel Xeon).", "Our DFT code, r²SCAN+rVV10 relaxation (7 atoms, 32 k-points, 6 steps): 15 s on 4 vCPUs (Intel Xeon).", "Our DFT code, r²SCAN+rVV10 relaxation (7 atoms, 147 k-points, 2 steps): 5 s on 16 vCPUs (Intel Xeon).", "Our DFT code, r²SCAN+rVV10 single point with band energies, 2 runs (7 atoms, 32 k-points): 15 s (bands at 28 k-points) and 17 s (bands at 51 k-points) on 4 vCPUs (Intel Xeon).", "Our DFT code, r²SCAN+rVV10+SOC single point with band energies, 2 runs (7 atoms, 32 k-points): 5 s (bands at 10 k-points) and 14 s (with a search for the band edges over many further k-points) on 16 vCPUs (Intel Xeon).", "Together these used 11 vCPU-minutes."]}}